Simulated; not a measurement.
{"formula": "Sb2Te3", "space_group": "R-3m", "property": "band gap's change with temperature", "method": {"name": "the non-adiabatic theory of Allen, Heine and Cardona, with r²SCAN's electrons and harmonic phonons from displaced atoms in a supercell", "program": "VASP 6.6.1, with our DFT code for the Born charges, the electronic permittivity and the expansion's effect on the gap; UPET 0.3.1 for the learned potentials; phonopy 4.13.0 to test the phonons; and our own scripts for the force constants, the longest polar waves, Fröhlich's estimate and the expansion", "known_error": "In our tests on tetrahedral group IV, III–V and II–VI semiconductors, 12 slopes near 300 K were typically 12% off measurement, mostly too gentle, and 15 zero-point shifts 40% off (most against the values in Miglio et al., arXiv:2011.12765), mostly too large in size, but other crystals may err far more: in LiH the method missed nearly all of the gap's measured fall from 0 to 300 K."}, "notes": ["The thermal expansion is by the quasi-harmonic approximation to first order, in the learned potential PET-OMAD, on a structure that the potential relaxed and DFT didn't. Its strains are put on the cell that is given, and DFT gives their effect on the gap.", "That expansion may be far off, as the learned potential that gives it has no dispersion, which layers, chains and molecules need.", "The phonons were calculated in one supercell, of 135 atoms and with one wave vector for its electrons, and interpolated to a mesh of 26×26×26, with a correction for longer polar waves.", "With Sb and Te, spin–orbit coupling can change an edge and its shift.", "Each shift, and each change of the cell, is from the static crystal, whose atoms are at rest. A band edge's shift is positive upward in energy. The edges' wave vectors are the ground state's, and a real or warm crystal may order its valleys otherwise. Excitons, spin–orbit coupling and the phonons' anharmonicity are left out.", "The vibrations are calculated without rVV10, in the cell that was relaxed with it.", "In our tests on layered HfS₂ and MoSe₂, the gap's fall from 0 to 300 K at a fixed lattice was a fifth and a half of the measured one (PMC9502516 and PMC8978178), and the expansion made both misses larger.", "Fröhlich's binding, αħω, is what the field of the polar phonons alone would give a carrier at its band edge, and is only for comparison. Its mass is the square of the mean of √m over directions and over the edge's bands, a polar phonon's energy from the edge.", "The remaining notes are on the crystal's structure and ground state.", "The ground state's two gaps alone don't show whether spin–orbit coupling has inverted the bands.", "Without spin–orbit coupling, a narrow gap in r²SCAN+rVV10 of a compound of Sb, Te, Hg or Tl can be too wide as well as too narrow.", "With spin–orbit coupling a gap in r²SCAN+rVV10 is usually too narrow, unless the bands are inverted, so it needn't be nearer the real one than the gap without."], "caution": "Some of these results are doubtful; see the notes after them.", "structure": {"cell": {"a": 4.284, "c": 31}, "sites": [["Sb", "6c", 0, 0, 0.3971], ["Te", "3a", 0, 0, 0], ["Te", "6c", 0, 0, 0.2148]], "relaxed_in": "r²SCAN+rVV10", "starting_structure": "a measured one from the Crystallography Open Database"}, "values": {"slope_at_300_K_meV_per_K": null, "zero_point_shift_meV": null, "shift_at_300_K_meV": null}, "measured": ["The measured band gap is 0.19 eV, at 4.2 K, by Landau-level spectroscopy, on a film, taken here to be of the form with space group R-3m (Mohelsky et al., arXiv:2312.07402, 2023).", "A measured gap includes the effects of vibrations and of spin–orbit coupling, which usually narrow it, and an optical one is lower again by the exciton's binding. Where the gap is indirect, a value that isn't said to be direct or indirect may be the lowest direct gap."], "ground_state": {"method": "r²SCAN+rVV10", "program": "our DFT code", "energy_above_hull_meV_per_atom": 0, "band_gap_eV": 0.29, "band_gap_with_spin_orbit_eV": 0.09, "magnetic_order": "none"}, "notes_on_the_results": {"notes": ["No value is given.", "In r²SCAN a phonon branch is imaginary or nearly so between the wave vectors that were calculated.", "Either the crystal is close to a distortion or the interpolation fails, and harmonic averages can't be trusted.", "The run's numbers follow all the same, and may be far off.", "At a fixed lattice, zero-point motion moves the valence edge (at Γ) by −7 meV and the conduction edge (at Γ) by −15, and so the gap by −8.", "At 300 K these are −68, −76 and −9 meV.", "For comparison, the long-range field of polar phonons alone would bind a hole by 2 meV (α = 0.16, with ⟨√m⟩² = 0.086 electron masses), and an electron by 3 meV (α = 0.19, with ⟨√m⟩² = 0.12 electron masses).", "That is Fröhlich's αħω, with ε∞ = 38.2, ε₀ = 146.0 and a mean polar phonon of 16 meV.", "The phonons' mean energy is 11 meV.", "The atoms' root mean square displacements along one axis at 0 and 300 K are, in pm: Sb 4.6 and 15.5; Te 4.3 and 13.3.", "The expansion changes the volume by +0.25% at 0 K and +1.12% at 300 K, by which temperature it has changed a by +1.56% and c by −1.96%.", "That would move the gap by −15 meV at 0 K and −110 meV at 300 K, with a slope of −0.372 meV/K.", "At a fixed lattice, the gap changes by −0.008 meV/K near 300 K.", "With that expansion, which is itself unsure, the gap's shifts at 0 and 300 K would be −23 and −118 meV, with a slope of −0.381 meV/K.", "None of these shifts is settled.", "Halving that mesh moves the shifts at 0 and 300 K by 4 and 2 meV, and the slope by 0.01 meV/K.", "Another valley lies close to the conduction edge, and may shift differently.", "The gap is narrower than any on which the supercell's one wave vector has been tested, so that may screen the vibrations wrongly.", "Some phonons come out imaginary or next to zero from the interpolation, and the imaginary ones are left out.", "In VASP's runs for the vibrations, the gap between the wave vectors of the ground state's edges is 0.30 eV before any shift.", "The modes that slide and bend the layers are therefore rough, and so is the slope, which they feed.", "The remaining notes are on the crystal's structure and ground state.", "Learned potentials relaxed some other structures of this formula and put them higher, and DFT didn't calculate them, so one may still be lower."]}, "run_times": {"this_property": ["Our DFT code, r²SCAN single point (5 atoms, 338 k-points): 5 s on 4 vCPUs (Intel Xeon).", "Our DFT code, r²SCAN DFPT permittivity and Born charges with their ground state, 2 runs (5 atoms): 59 min (338 k-points, 12,544-point k-mesh for the field's response in a reduced basis) and 61 min (968 k-points, 14,400-point k-mesh for the field's response in a reduced basis) on 32 vCPUs (AMD EPYC).", "The learned potential PET-OMAD, relaxation, and quasi-harmonic phonons in supercells (5-atom unit cell): 41 s on 4 vCPUs (AMD EPYC).", "Our DFT code, r²SCAN+rVV10 single point, 4 runs (5 atoms, 338 k-points): 10 to 12 s each on 4 vCPUs (Intel Xeon), summing to 43 s.", "Our DFT code, r²SCAN+rVV10 single point with band energies, 7 runs (5 atoms): from 11 s (169 k-points, bands at 19 k-points) to 24 s (169 k-points, bands at 11 k-points) on 4 vCPUs (Intel Xeon), summing to 1.9 min.", "Our DFT code, r²SCAN+rVV10 single point with band energies (5 atoms, 338 k-points, bands at 156 k-points): 18 s on 16 vCPUs (Intel Xeon)."]}}